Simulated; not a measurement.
{"formula": "HgTl", "space_group": "Pm-3m", "property": "optical response and colour of a metal", "method": {"name": "r²SCAN", "program": "dft", "known_error": "In our tests on 21 metals, its reflectance near 633 nm missed the measured one by 4 percentage points in the median, but by 19 to 28 in copper, TiN and AuAl₂, and in an earlier test by 38 in VN."}, "notes": ["The spectrum is that of independent particles, without local fields or spin–orbit coupling. The free electrons' damping isn't calculated, but taken as 0.1 eV. The transitions between bands are smeared by 0.1 eV, and their lifetimes, which would smooth peaks and dips, are left out.", "A reflectance is a flat surface's at normal incidence, and the colour is that of its mirror reflection in daylight. They and ε are means over polarisations. The film is free-standing and has that mean ε, and the sunlight is AM1.5G. The sphere is far smaller than the wavelength, and a value for a range is a mean over photon energy. The dip is the lowest clear local minimum from 390 to 750 nm, and its place is only rough.", "The lowest plasmon is taken as the first energy at which ε₁ rises through zero with an ε₂ under 2, or under 5 if that zero is sharp. The strongest peak of energy loss can lie far higher."], "caution": "The crystal's structure or ground state is in some doubt; see the notes after the results.", "values": {"unscreened_plasma_energy_of_free_electrons_eV": 8.2, "lowest_plasmon_eV": 2.41, "interband_onset_eV": null, "width_of_clear_window_above_plasmon_eV": 0.0, "reflectance_percent": {"450 nm": 43, "550 nm": 55, "633 nm": 79, "650 nm": 81}, "permittivity_at_633_nm": {"ε1": -9.7, "ε2": 4.4}, "dip_in_reflectance": {"wavelength_nm": 500, "reflectance_percent": 24}, "interband_ε2": {"0.5 eV": 41, "0.75 eV": 11, "1 eV": 4.2, "1.25 eV": 3.1, "1.5 eV": 3.5, "2 eV": 3.5, "3 eV": 19, "5 eV": 4.2}, "plasmonic_quality_−ε1/ε2_at_633_nm": 2.2, "colour_CIELAB": {"L*": 79, "a*": 23, "b*": 16, "C*": 28}, "sunlight_absorbed_by_an_opaque_piece_percent": 24, "daylight_through_a_10_nm_film_percent": 61, "absorption_of_a_small_sphere_in_water_um2_per_um3": {"400 to 700 nm": 25, "700 to 1350 nm": 1.9}, "mean_interband_ε2_from_800_to_2500_nm": 9.9}, "structure": {"cell": {"a": 3.833}, "sites": [["Hg", "1a", 0, 0, 0], ["Tl", "1b", 0.5, 0.5, 0.5]], "relaxed_in": "r²SCAN", "starting_structure": "a calculated one from the Materials Project"}, "ground_state": {"method": "r²SCAN", "program": "dft", "energy_above_hull_meV_per_atom": 8, "magnetic_order": "none"}, "notes_on_the_results": {"notes": ["With the transitions between bands, the lowest plasmon lies at 2.41 eV, where the mean ε₁ rises through zero and ε₂, with the free electrons' part, is 4.2. With such a loss a zero counts only if its width is under a fifth of its energy, and this one's width is 0.34 eV.", "Up to 8 eV, the mean ε₂ of the transitions between bands has local peaks of 42 at 0.5 eV, 19 at 3.0 eV and 1.7 at 7.5 eV. It is already over 1 at 0.3 eV, the lowest energy that is looked at, so no onset is given. It is over 1 at the plasmon, so no clear window, in which it would stay under 1, opens there.", "Between 0.5 and 5 eV, a small sphere of it in water absorbs with its most prominent peak at 2.27 eV, where its cross-section for each volume is 65 μm² per μm³ and ε is −3.3 + 3.7i. By 5 eV that cross-section has risen further, to 125. The sphere's plasmon needs ε₁ near −3.5 and a small ε₂.", "The remaining notes are on the crystal's structure and ground state.", "Learned potentials relaxed some other structures of this formula and put them higher, and DFT didn't calculate them, so one may still be lower."]}, "run_times": {"this_property": ["r²SCAN single point with independent-particle optics (2 atoms, 11×11×11 k-mesh, 17 empty bands): 16 s on 4 vCPUs (AMD EPYC)."]}}